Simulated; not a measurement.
{"formula": "Ba2VF8", "space_group": "C2/m", "property": "orbital make-up of the electronic states", "method": {"name": "r²SCAN+U (U = 1 eV on V), with Löwdin's projections of the states", "program": "our DFT code", "known_error": "In our tests on eleven compounds of Cr to Ni, VASP's U, which acts on other orbitals than our DFT code's, gave the d states 1 to 9 points more of the valence edge, in one made the lowest empty state another band's, and moved the d states' centre up by up to 0.4 eV and the anion's p down by up to 0.6 in the five where those were compared, while another choice of orbitals often changes a share by 10 to 60% of itself."}, "notes": ["Our DFT code projects the states on free atoms' orbitals, made orthogonal by Löwdin's method, and our own script averages over energy, so counts and shares are approximate.", "A shell's centre is the mean energy of the middle 80% of its filled states, over all its element's atoms, and its marks are the means around their 10% and 90% points. Its count includes its share of the bonds, so a formally empty shell has one too.", "What a shell has below the lowest energy that is counted, as in the 2s bands of N, O and F, is left out, so its count can be short.", "Energies are from the valence-band top, and states are counted down to −12 eV, or −17 for Ba 5p. A shell may have gaps between its marks, so its centre is a mean and needn't be a level. Weight in a distant band can pull a mark far out, and the centre too.", "The U lowers the filled states of the shell that it acts on and raises the empty ones, so these figures depend on its size.", "The shares of the highest filled and the lowest empty state are means over any states that are degenerate with them. Those within 0.3 eV can differ, since a flatter band nearby can outweigh that state.", "The rest of the states lies in shells that aren't named, such as most elements' outer s, or in no orbital, as between the atoms. Most metals' empty p shells aren't projected on, so their neighbours' counts and shares take in part of that weight.", "The empty d shell of Ba is projected on for the shares, and not for the counts.", "The d shell of Ba is wide enough to take in part of the neighbours' states, so its weight in the filled states can be too high.", "These states are calculated without spin–orbit coupling, which would split Ba 5p.", "The remaining notes are on the crystal's structure and ground state.", "In our tests on five chlorides and bromides, the gap in r²SCAN with a U was up to 1.5 eV too narrow. We have tested no fluoride, whose gap may be several eV too narrow.", "r²SCAN+U can choose the wrong magnetic order, or give one to a crystal that really has none.", "A U can give moments to a compound with one d electron that really has none, as it does the metal SrVO₃, and VO₂, whose ions really pair."], "caution": "The crystal's structure or ground state is in some doubt; see the notes after the results.", "values": {"filled_shells": {"Ba 5p": {"electrons_per_atom": 5.9, "centre_eV": -10.65, "lower_mark_eV": -10.8, "upper_mark_eV": -9.6}, "V 3d": {"electrons_per_atom": 2.7, "centre_eV": -4.27, "lower_mark_eV": -5.9, "upper_mark_eV": -0.1}, "F 2p": {"electrons_per_atom": 5.7, "centre_eV": -3.74, "lower_mark_eV": -5.6, "upper_mark_eV": -2.4}}, "shares_within_0.3_eV_of_the_valence_band_top_percent": {"V 3d": 70, "F 2p": 27, "Ba 5d": 1, "the rest": 2}, "shares_within_0.3_eV_of_the_conduction_band_bottom_percent": {"V 3d": 79, "F 2p": 18, "Ba 5d": 1, "the rest": 2}, "shares_of_the_highest_filled_state_percent": {"V 3d": 69, "F 2p": 29, "Ba 5d": 1, "the rest": 1}, "shares_of_the_lowest_empty_state_percent": {"V 3d": 80, "F 2p": 16, "Ba 5d": 2, "the rest": 3}, "other_spins_edge_below_the_valence_band_top_eV": 2.16, "other_spins_edge_above_the_conduction_band_bottom_eV": 0.74, "top_and_bottom_have_opposite_spins": false}, "structure": {"cell": {"a": 6.351, "b": 14.874, "c": 4.702, "beta": 130.08}, "sites": [["Ba", "4g", 0, 0.3384, 0], ["V", "2a", 0, 0, 0], ["F", "4h", 0, 0.2401, 0.5], ["F", "4i", 0.2278, 0, 0.8776], ["F", "8j", 0.2219, 0.0884, 0.3362]], "relaxed_in": "r²SCAN+U (U = 1 eV on V)", "starting_structure": "a calculated one from the Alexandria database"}, "ground_state": {"method": "r²SCAN+U", "program": "our DFT code", "energy_above_hull_meV_per_atom": 24, "magnetic_order": "ferromagnetic", "kind_of_order_is_decided_in_this_method": false}, "notes_on_the_results": {"notes": ["The highest energy at which Ba 5p holds most of the states is −10.40 eV, and the next band begins 4.15 eV above that.", "The remaining notes are on the crystal's structure and ground state.", "The magnetic order is undecided, since the lowest states are too close to rank with confidence.", "The gap depends on the order: in r²SCAN+U and on the same k-points, another state, with opposed spins and no net moment, has a gap that is 0.16 eV wider.", "The electrons with a U may settle in several states, and this is the lowest that a search found in this cell."]}, "run_times": {"this_property": ["Our DFT code, r²SCAN+U single point with density of states, 2 runs (11 atoms, 6×6×6 k-mesh, 13×13×13 k-mesh for the density of states, spin-polarised): 70 to 73 s each on 16 vCPUs (AMD EPYC).", "Of these, the runs added for the analysis of the shells (methods run: r²SCAN+U) used 19 vCPU-minutes.", "Of these, the runs added for the analysis of the band edges (methods run: r²SCAN+U) used 19 vCPU-minutes.", "A calculation may also rest on runs that weren't added for it."]}}